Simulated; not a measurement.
{"formula": "Ag(C6H6N4)(PF6)", "space_group": "P-1", "property": "orbital make-up of the electronic states", "method": {"name": "r²SCAN+rVV10, with Löwdin's projections of the states", "program": "our DFT code", "known_error": "In our tests on 61 crystals, our DFT code and VASP agreed within 0.05 eV on a centre and 1 point on a share nine times in ten, but another choice of orbitals often changes a share by 10 to 60% of itself, and typically moves a centre by 0.1 eV, or by 0.3 for an early metal's d and 0.7 for a metal's p."}, "notes": ["Our DFT code projects the states on free atoms' orbitals, made orthogonal by Löwdin's method, and our own script averages over energy, so counts and shares are approximate.", "A shell's centre is the mean energy of the middle 80% of its filled states, over all its element's atoms, and its marks are the means around their 10% and 90% points. Its count includes its share of the bonds, so a formally empty shell has one too.", "Energies are from the valence-band top, and states are counted down to −12 eV. A shell may have gaps between its marks, so its centre is a mean and needn't be a level. Weight in a distant band can pull a mark far out, and the centre too.", "The shares of the highest filled and the lowest empty state are means over any states that are degenerate with them. Those within 0.3 eV can differ, since a flatter band nearby can outweigh that state.", "The rest of the states lies in shells that aren't named, such as most elements' outer s, or in no orbital, as between the atoms. Most metals' empty p shells aren't projected on, so their neighbours' counts and shares take in part of that weight.", "The remaining notes are on the crystal's structure and ground state.", "r²SCAN+rVV10 puts Cu's and Ag's filled d levels too high, so such a compound's gap is typically 0.6 to 1.1 eV too narrow, and can close."], "caution": "Some of these results are doubtful; see the notes after them.", "values": {"filled_shells": {"Ag 4d": {"electrons_per_atom": 9.8, "centre_eV": -2.24, "lower_mark_eV": -3.9, "upper_mark_eV": -0.9}, "C 2p": {"electrons_per_atom": 2.8, "centre_eV": -5.53, "lower_mark_eV": -10.4, "upper_mark_eV": -1.1}, "P 3p": {"electrons_per_atom": 0.8, "centre_eV": -8.85, "lower_mark_eV": -8.9, "upper_mark_eV": -8.5}, "N 2p": {"electrons_per_atom": 3.4, "centre_eV": -6.05, "lower_mark_eV": -10.9, "upper_mark_eV": -1.5}, "H 1s": {"electrons_per_atom": 0.6, "centre_eV": -7.79, "lower_mark_eV": -11.0, "upper_mark_eV": -5.1}, "F 2p": {"electrons_per_atom": 5.6, "centre_eV": -5.74, "lower_mark_eV": -9.1, "upper_mark_eV": -3.8}}, "shares_within_0.3_eV_of_the_valence_band_top_percent": {"C 2p": 50, "Ag 4d": 22, "N 2p": 21, "the rest": 7}, "shares_within_0.3_eV_of_the_conduction_band_bottom_percent": {"C 2p": 45, "N 2p": 44, "the rest": 10}, "shares_of_the_highest_filled_state_percent": {"C 2p": 49, "Ag 4d": 23, "N 2p": 20, "F 2p": 1, "the rest": 7}, "shares_of_the_lowest_empty_state_percent": {"C 2p": 45, "N 2p": 43, "the rest": 11}}, "structure": {"cell": {"a": 5.155, "b": 6.819, "c": 9.073, "alpha": 108.75, "beta": 105.8, "gamma": 111.23}, "sites": [["Ag", "1a", 0, 0, 0], ["C", "2i", 0.2451, 0.6408, 0.9475], ["C", "2i", 0.3592, 0.2087, 0.8004], ["C", "2i", 0.4747, 0.5992, 0.0337], ["P", "1h", 0.5, 0.5, 0.5], ["N", "2i", 0.2692, 0.8414, 0.053], ["N", "2i", 0.4901, 0.0703, 0.7943], ["H", "2i", 0.0658, 0.5367, 0.8156], ["H", "2i", 0.1647, 0.1649, 0.6884], ["H", "2i", 0.4228, 0.913, 0.6944], ["F", "2i", 0.1386, 0.3076, 0.4208], ["F", "2i", 0.4042, 0.6894, 0.4661], ["F", "2i", 0.4873, 0.3979, 0.3093]], "relaxed_in": "r²SCAN+rVV10", "starting_structure": "a measured one from the Crystallography Open Database"}, "ground_state": {"method": "r²SCAN+rVV10", "program": "our DFT code", "energy_above_hull_meV_per_atom": 193, "magnetic_order": "none"}, "notes_on_the_results": {"notes": ["What a shell has below the lowest energy that is counted, as in the 2s bands of N, O and F, is left out, so its count can be short. That limit may run through a band here, so the marks and centres of C 2p, N 2p and H 1s may depend on it.", "The remaining notes are on the crystal's structure and ground state.", "Its volume ends 7% smaller than in the measured structure from which it began. The calculation leaves out thermal and zero-point expansion.", "The crystal's relaxation began in space group P-1 with 48 atoms in the primitive cell, and ended within 0.03 Å of a smaller cell in that group."]}, "run_times": {"this_property": ["Our DFT code, r²SCAN+rVV10 single point with density of states (24 atoms, 96 k-points, 864-point k-mesh for the density of states): 51 s on 16 vCPUs (AMD EPYC)."]}}